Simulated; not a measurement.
{"reaction": "[WO₂F₄]²⁻ + H⁺ + e⁻ ⇌ [WOF₄(OH)]²⁻", "what": "Reduction of W(VI) with 4 × fluoride, at a net charge of −2, to W(V), with a proton for each electron", "ligand": {"name": "fluoride", "as_a_neutral_molecule": "HF", "SMILES_without_its_movable_protons,_and_with_its_donors_numbered": "[F-:1]"}, "about": "An equilibrium in water at 25 °C and infinite dilution, of the sort that decides what wet etches, cleans and polishes dissolve and keep in solution. A complex here has one central atom, and is given in its lowest form found, with whatever number of bound waters that has. Ions and ligands are crossed to fill series, so many of these species would really precipitate, polymerise or react further, or form too slowly to be seen, and none of that is considered.", "series": ["Reduction of M(VI) with 4 × fluoride, at a net charge of −2, to M(V), with a proton for each electron", "Reduction of W(VI) with 4 × L, at a net charge of −2, to W(V), with a proton for each electron", "Reduction of W(VI) with n × fluoride, at a net charge of −2, to W(V), with a proton for each electron", "Reduction of W(VI) with 4 × fluoride, at a net charge of q, to W(V), with a proton for each electron"], "method": {"solvent": "There are two models of the water, both inside a continuum. The fuller one gives each solute 12 explicit outer waters, beyond any that are bound to its centre. The other has no outer waters. The continuum has no hydrogen bonds, and hydrates small or highly charged ions too weakly, so without outer waters a reaction that neutralises charge is often too favourable by many powers of ten.", "structures": "The learned potential OrbMol-v2, with a cheap continuum and corrections from DFT, searched the number of bound waters, the donors, the protons' places, the shape and the conformation. The lowest forms were then relaxed in B3LYP-D4 by PySCF, in C-PCM water with SMD's radii, with def2-SVP on H to F, def2-TZVP on heavier atoms (less the main groups' f functions), and diffuse functions on N, chalcogens and halogens. They were ranked by their free energy in ωB97M-V, the main method, less 8 kJ/mol for each bound water, which is our estimate of its gain from outer waters. The lowest was given outer waters, as were any close second and any likely form with one or two more bound waters, which may last only among outer ones. The lowest of those was then taken, by that method and the potential's vibrations, or by DFT's own where those were in doubt. It's used in every method. The model with no outer waters uses the form from which that cluster was begun, which needn't be its own lowest. Except under its clusters, a species is described below as it is with no outer waters.", "outer_waters": "The learned potential searched about 250 arrangements of the outer waters on that form, and B3LYP-D4 relaxed the whole of the likeliest cluster in which the solute keeps its protons and ligands. Its vibrations are from one-sided differences of DFT's forces, less the potential's estimate of their anharmonic error. A solute X has the chemical potential of X(H₂O)₁₂, less that of (H₂O)₁₂ at a twelfth of the liquid's concentration. One minimum so stands for the liquid's many arrangements. Bound waters may come off as it relaxes, which leaves more than 12 outer ones, and those further ones are subtracted at water's own chemical potential. The solute's conformation isn't searched again among the waters, so it may keep an inner hydrogen bond that they would really open. A free ligand, or an ion with only water's ligands, usually has the mean of two or three independent searches. Any CCSD(T) value with outer waters is ωB97M-V's, plus what CCSD(T) changes in the reaction without them, in which each proton is for this counted as H₃O⁺ less H₂O. There is none if a species has another form among the waters.", "free_energies": "All methods share the terms for nuclear motion: a rigid rotor with B3LYP-D4's unscaled harmonic vibrations, from differences of its forces, with Grimme's free-rotor entropy for modes under about 100 cm⁻¹. Small imaginary wavenumbers, which waters' nearly free turns often give, count as real. The terms include the spin's multiplicity and the symmetry number, which for a complex and its clusters is that of its donors on the nearest ideal polyhedron, halved if it's chiral and its ligand isn't. A linear complex has the whole molecule's, if that is larger. Other forms, conformers and orbital degeneracy aren't counted. Solutes are at 1 mol/L, and water is the pure liquid.", "stand_ins": "So it searched again, with a closed-shell element standing in for the centre, for the forms and outer waters of [WO₂F₄]²⁻, and for the forms and outer waters of [WOF₄(OH)]²⁻. DFT relaxed both results with the real element, and the second was taken if it was clearly lower or a new form.", "energies": "Final energies are single points by PySCF, in the def2-TZVPD basis with density fitting, in SMD's continuum of water at 25 °C, with SMD18's radii for Br and I and at least 2 Å for each metal. Elements past Kr have def2's scalar-relativistic core potentials, and there is no other relativity, no spin–orbit coupling and no counterpoise correction. The second continuum is C-PCM, with 1.2 times the van der Waals radii (1.32 Å for H, and at least 2.4 Å for metals) and no surface tensions. The values in a vacuum are on the same structures. There most ions with two or more negative charges don't bind their last electrons, which only the basis holds in. Open shells are unrestricted. Several fillings of the centre's open shell were tried where its levels lie close.", "water": "With outer waters, a water molecule's chemical potential is the step from (H₂O)₁₂ to (H₂O)₁₃, by the means of about 16 searches of each. Without them, it's that of one molecule in the continuum, at 55.34 mol/L.", "electrons": "The electron is at the standard hydrogen electrode, with H₂ gas at 1 bar calculated in the same method.", "properties": "Charges, spins and Wiberg's bond orders are of ωB97M-V's orbitals in SMD, in intrinsic atomic orbitals that are built on the free atoms' Hartree–Fock orbitals. The frontier levels are that calculation's too, where the lowest empty one is often a diffuse state, and the dipole is about the centre of mass.", "tests": "Of 464 species that were searched again with twice the starts, 13 came out over 14 kJ/mol lower with outer waters, which is 2.5 powers of ten in a constant, and 13 as much higher. The largest fall was 25 kJ/mol. Of 925 searches of outer waters on ions that had several, 1 ended over 25 kJ/mol above their middle one, or the lower of two. Such a stray is left out, but wouldn't be noticed in a complex with a ligand, which nearly always has only one. In 189 reactions with no outer waters, ωB97M-V/def2-QZVPPD was 2.9 kJ/mol from the main method on average (4.2% of their free energies' mean size). In 189 reactions with no outer waters, ωB97M-V by Psi4 was 0.9 kJ/mol from the main method on average (1.3% of their free energies' mean size).", "runs": "The runs below include those on rival forms, whose warnings needn't apply to the forms that are used."}, "results": [{"model": "with 12 outer waters", "equation": "[WO₂F₄]²⁻ + H⁺ + e⁻ ⇌ [WOF₄(OH)]²⁻", "known_error": "Against 76 potentials that were measured, or follow from measured constants, ωB97M-V's values with 12 outer waters were 0.20 V off on average (34% of their mean size), with a mean error of +0.12. The other methods' average misses were: PBE0-D3(BJ) 0.19, r²SCAN-D4 0.31, CCSD(T) 0.08 (on 12). Between like-charged cases that differ only in the ion or the ligand, the 104 changes were off by 35% of their measured mean size, and 96% of the 83 of 0.2 V or more had the right sign. Within one oxidation state, the 46 changes were off by 14% of their measured mean size, and 100% of the 35 of 0.2 V or more had the right sign. The check of ωB97M-V, whose marks were 0.3 V, 50% and 85%, was passed. For the 2 with this case's charges, the mean error was −0.12. Too few have this ion or this ligand to give an error for those.", "scatter": "Independent searches of one solute's outer waters scatter by about 6 kJ/mol, which here is a standard deviation of about 0.08 in the value.", "standard potential against the hydrogen electrode, in V": {"ωB97M-V": -0.28, "PBE0-D3(BJ)": -0.39, "r²SCAN-D4": -0.7}, "agreement": "The 3 methods agree in sign, and span 0.42, or 150% of ωB97M-V's value. They share the structures and the model of the water, whose errors aren't in that spread."}, {"model": "with no outer waters", "equation": "[WO₂F₄]²⁻ + H⁺ + e⁻ ⇌ [WOF₄(OH)]²⁻", "known_error": "Against 76 potentials that were measured, or follow from measured constants, ωB97M-V's values with no outer waters were 0.47 V off on average (83% of their mean size), with a mean error of +0.43. The other methods' average misses were: PBE0-D3(BJ) 0.36, r²SCAN-D4 0.27, LC-ωPBE-D3(BJ) 0.44, CCSD(T) 0.29 (on 12). Between like-charged cases that differ only in the ion or the ligand, the 104 changes were off by 29% of their measured mean size, and 99% of the 83 of 0.2 V or more had the right sign. Within one oxidation state, the 46 changes were off by 18% of their measured mean size, and 100% of the 35 of 0.2 V or more had the right sign. The check of ωB97M-V, whose marks were 0.3 V, 50% and 85%, was missed. For the 2 with this case's charges, the mean error was −0.19. Too few have this ion or this ligand to give an error for those.", "standard potential against the hydrogen electrode, in V": {"ωB97M-V": -0.42, "PBE0-D3(BJ)": -0.54, "r²SCAN-D4": -0.84, "LC-ωPBE-D3(BJ)": -0.34}, "agreement": "The 4 methods agree in sign, and span 0.50, or 119% of ωB97M-V's value. They share the structures and the model of the water, whose errors aren't in that spread.", "in_another_continuum": {"ωB97M-V in C-PCM": -0.41}}], "change_per_unit_of_pH_V": -0.059, "free_energy's_parts_kJ_per_mol, with H₂ as the reductant": {"ωB97M-V energy in a vacuum": 28.6, "ωB97M-V SMD solvation": -9.2, "B3LYP-D4 nuclear motion, with spin and symmetry": 20.7, "total with no outer waters": 40.1, "ωB97M-V change to the model with outer waters": -13.5, "total with 12 outer waters": 26.6}, "species": [{"species": "[WO₂F₄]²⁻", "spin": "singlet", "coordination_number": 6, "shape": "octahedral", "opposite_each_other": ["F and F", "F and O", "F and O"], "bonds_to_the_centre": [{"donor": "F", "B3LYP-D4_lengths_Å": [1.947, 1.948, 2.044, 2.044], "ωB97M-V_bond_orders": [0.57, 0.57, 0.41, 0.41]}, {"donor": "O", "B3LYP-D4_lengths_Å": [1.754, 1.754], "ωB97M-V_bond_orders": [1.58, 1.58]}], "ωB97M-V_charges_e": {"W": 2.19, "F, on average": -0.65, "O, on average": -0.8}, "ωB97M-V_levels_eV": {"highest filled": -10.14, "lowest empty": 0.99}, "ωB97M-V_dipole_D": 1.19, "ωB97M-V_SMD_solvation_energy_kJ_per_mol": -853.6, "B3LYP-D4_zero_point_energy_kJ_per_mol": 35.2, "symmetry_number": 2, "searched": {"relaxations by the learned potential": 704, "constitutions ranked by DFT": 14, "forms that DFT began to relax": 16}, "B3LYP-D4_harmonic_wavenumbers_cm⁻¹": "128 171 194 228 247 272 292 295 364 409 438 523 547 844 932", "B3LYP-D4_atoms_Å": "W 0.000 0.000 0.000; F -1.720 0.811 0.422; F 0.499 0.617 1.883; F 1.906 -0.370 -0.156; F 0.574 1.932 -0.343; O -0.415 -1.584 0.629; O -0.340 -0.204 -1.709", "its_clusters_with_outer_waters": [{"hydrogen_bonds_given_to_the_outer_waters": 0, "hydrogen_bonds_taken_from_them": 8, "ωB97M-V_charge_on_them_e": -0.39, "B3LYP-D4_bonds_to_the_centre_Å": {"F": [1.922, 1.948, 2.067, 2.074], "O": [1.743, 1.753]}, "ωB97M-V_chemical_potential_less_that_with_no_outer_waters_kJ_per_mol": -8.4}], "the_first_cluster's_B3LYP-D4_atoms_Å": "W 0.000 0.000 0.000; F -1.866 -0.177 -0.422; F -0.742 0.204 1.926; F 1.663 0.613 0.809; F -0.441 2.018 0.089; O 0.312 -1.698 0.302; O 0.534 0.187 -1.649; O -1.587 4.434 -2.471; H -2.120 4.020 -1.747; H -1.048 5.107 -2.029; O 2.330 2.004 3.078; H 2.289 1.518 2.231; H 3.262 2.242 3.199; O 0.280 3.708 2.131; H 0.080 3.174 1.334; H 1.050 3.250 2.531; O -3.558 -1.517 2.538; H -4.381 -2.020 2.620; H -2.902 -2.167 2.185; O -1.703 -3.297 1.538; H -1.207 -3.692 2.294; H -1.030 -2.759 1.074; O 0.839 -0.181 4.108; H 0.177 -0.048 3.396; H 1.462 0.561 3.966; O 0.077 2.374 -3.451; H -0.495 3.061 -3.042; H 0.193 1.680 -2.773; O 1.712 -2.420 2.719; H 1.295 -2.221 1.856; H 1.499 -1.627 3.267; O -0.097 -4.279 3.595; H 0.609 -3.624 3.354; H -0.413 -3.996 4.466; O -2.886 2.978 -0.577; H -2.049 2.553 -0.294; H -3.319 3.248 0.266; O -3.985 3.487 1.918; H -3.990 4.416 2.191; H -3.245 3.072 2.434; O -1.883 2.338 3.234; H -1.633 1.506 2.781; H -1.141 2.937 2.986"}, {"species": "[WOF₄(OH)]²⁻", "spin": "doublet", "spins_tried": ["doublet"], "ωB97M-V_⟨S²⟩": 0.754, "coordination_number": 6, "shape": "octahedral", "opposite_each_other": ["F and F", "F and O", "F and OH"], "bonds_to_the_centre": [{"donor": "F", "B3LYP-D4_lengths_Å": [1.991, 1.993, 2.026, 2.043], "ωB97M-V_bond_orders": [0.53, 0.52, 0.47, 0.42]}, {"donor": "O", "B3LYP-D4_lengths_Å": [1.746], "ωB97M-V_bond_orders": [1.67]}, {"donor": "OH", "B3LYP-D4_lengths_Å": [1.994], "ωB97M-V_bond_orders": [0.67]}], "ωB97M-V_charges_e": {"W": 2.02, "F, on average": -0.67, "OH": -0.55, "O": -0.8}, "ωB97M-V_spin_on_the_centre": 0.93, "most_positive_proton": {"on": "O", "ωB97M-V_charge_e": 0.381, "B3LYP-D4_bond_length_Å": 0.97}, "ωB97M-V_levels_eV": {"highest filled": -7.076, "lowest empty": 1.085}, "ωB97M-V_dipole_D": 3.01, "ωB97M-V_SMD_solvation_energy_kJ_per_mol": -862.8, "B3LYP-D4_zero_point_energy_kJ_per_mol": 60.0, "symmetry_number": 1, "searched": {"relaxations by the learned potential": 352, "constitutions ranked by DFT": 7, "forms that DFT began to relax": 14}, "B3LYP-D4_harmonic_wavenumbers_cm⁻¹": "131 148 168 176 216 226 239 268 278 324 409 456 484 507 560 770 907 3766", "B3LYP-D4_atoms_Å": "W 0.000 0.000 0.000; F 1.535 -0.998 -0.869; F 1.304 1.261 0.819; F 0.253 1.155 -1.666; F -1.300 -0.979 -1.150; O -1.444 1.272 0.523; O -0.075 -1.109 1.347; H -2.317 1.052 0.162", "its_clusters_with_outer_waters": [{"hydrogen_bonds_given_to_the_outer_waters": 1, "hydrogen_bonds_taken_from_them": 9, "ωB97M-V_charge_on_them_e": -0.45, "B3LYP-D4_bonds_to_the_centre_Å": {"F": [1.983, 1.987, 2.013, 2.117], "O": [1.73], "OH": [1.998]}, "ωB97M-V_chemical_potential_less_that_with_no_outer_waters_kJ_per_mol": -21.9}], "the_first_cluster's_B3LYP-D4_atoms_Å": "W 0.000 0.000 0.000; F 0.928 -1.117 -1.394; F 1.777 0.682 0.555; F 0.241 1.410 -1.561; F -1.723 -0.321 -0.936; O -0.821 1.524 0.998; O -0.151 -1.272 1.162; H -1.755 1.701 0.751; O 4.061 3.432 0.273; H 3.638 3.578 1.153; H 3.300 3.486 -0.353; O 0.891 0.755 -4.124; H 0.659 0.965 -3.194; H 0.697 1.569 -4.611; O -3.365 1.842 -0.265; H -2.897 2.453 -0.881; H -3.087 0.962 -0.582; O 2.632 3.794 2.637; H 1.780 3.950 2.172; H 2.557 2.859 2.942; O 2.227 1.107 3.247; H 2.155 0.875 2.299; H 1.289 1.198 3.529; O -1.707 3.284 -1.982; H -1.370 4.106 -1.594; H -0.979 2.637 -1.856; O -0.509 1.406 3.683; H -0.683 1.508 2.710; H -0.857 2.207 4.101; O 1.743 3.706 -1.246; H 1.352 2.838 -1.470; H 1.218 3.975 -0.459; O 5.106 0.898 0.265; H 4.737 1.818 0.264; H 6.065 1.019 0.210; O 0.296 4.000 1.110; H -0.130 3.102 1.084; H -0.422 4.626 1.283; O -1.216 -1.304 3.799; H -1.055 -0.346 3.928; H -0.878 -1.452 2.894; O 0.661 -3.822 -1.366; H 0.764 -2.847 -1.400; H 0.910 -4.125 -2.251"}], "run_times": ["a search by a learned potential (OrbMol-v2, with a cheap continuum), with single points by B3LYP-D4 in C-PCM water in PySCF, 2 runs (3 to 10 atoms): 18 to 54 s each on 8 vCPUs (AMD EPYC).", "relaxation of the likeliest forms by B3LYP-D4 in C-PCM water, in PySCF, 3 runs (3 to 7 atoms): 17 to 136 s each on 4 vCPUs (AMD EPYC).", "a search by a learned potential (OrbMol-v2, with a cheap continuum), with single points and forces by B3LYP-D4 in C-PCM water in PySCF, 2 runs (11 to 13 atoms): 147 to 149 s each on 8 vCPUs (AMD EPYC).", "relaxation of the likeliest forms by B3LYP-D4 in C-PCM water, in PySCF, 4 runs (10 to 11 atoms): 94 to 590 s each on 8 vCPUs (AMD EPYC).", "a search by a learned potential (OrbMol-v2, with a cheap continuum and a closed-shell stand-in for the centre), with single points by B3LYP-D4 in C-PCM water in PySCF (10 atoms): 68 s on 8 vCPUs (AMD EPYC).", "a search by a learned potential (OrbMol-v2, with a cheap continuum and a closed-shell stand-in for the centre), with single points and forces by B3LYP-D4 in C-PCM water in PySCF, 2 runs (10 to 11 atoms): 106 to 119 s each on 8 vCPUs (AMD EPYC, Intel Xeon).", "vibrations by B3LYP-D4 in C-PCM water, in PySCF, 4 runs (2 to 8 atoms): 5 to 197 s each on 4 vCPUs (AMD EPYC).", "def2-TZVPD single points in PySCF, in four functionals in SMD water, and in ωB97M-V also in C-PCM and a vacuum, 4 runs (2 to 8 atoms): 5 to 293 s each on 4 vCPUs (AMD EPYC, Intel Xeon).", "a search for forms with more bound waters by a learned potential (OrbMol-v2, with a cheap continuum), with single points by B3LYP-D4 in C-PCM water in PySCF (10 atoms): 29 s on 8 vCPUs (AMD EPYC).", "a search of outer waters by a learned potential (OrbMol-v2, with a cheap continuum), 2 runs (43 to 44 atoms): 528 to 885 s each on 32 vCPUs (AMD EPYC, Intel Xeon).", "relaxation with outer waters by B3LYP-D4 in C-PCM water, in PySCF, 4 runs (43 to 44 atoms): 915 to 2,611 s each on 16 vCPUs (AMD EPYC, Intel Xeon).", "a search of outer waters by a learned potential (OrbMol-v2, with a cheap continuum), with a closed-shell stand-in for the centre, 2 runs (43 to 44 atoms): 529 to 893 s each on 32 vCPUs (AMD EPYC, Intel Xeon).", "vibrations with outer waters by B3LYP-D4 in C-PCM water, in PySCF, 3 runs (43 to 44 atoms): 1,309 to 2,059 s each on 32 vCPUs (AMD EPYC, Intel Xeon).", "def2-TZVPD single points in PySCF, in three functionals in SMD water, 2 runs (43 to 44 atoms): 823 to 1,086 s each on 16 vCPUs (AMD EPYC).", "relaxation by B3LYP-D4 in C-PCM water, in PySCF (2 atoms): 17 s on 4 vCPUs (AMD EPYC)."]}